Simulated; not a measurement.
{"formula": "MgCd2Se2S", "space_group": "Cmc2_1", "property": "orbital make-up of the electronic states", "method": {"name": "r²SCAN+rVV10, with Löwdin's projections of the states", "program": "our DFT code", "known_error": "In our tests on 61 crystals, our DFT code and VASP agreed within 0.05 eV on a centre and 1 point on a share nine times in ten, but another choice of orbitals often changes a share by 10 to 60% of itself, and typically moves a centre by 0.1 eV, or by 0.3 for an early metal's d and 0.7 for a metal's p."}, "notes": ["Our DFT code projects the states on free atoms' orbitals, made orthogonal by Löwdin's method, and our own script averages over energy, so counts and shares are approximate.", "A shell's centre is the mean energy of the middle 80% of its filled states, over all its element's atoms, and its marks are the means around their 10% and 90% points. Its count includes its share of the bonds, so a formally empty shell has one too.", "In our tests against measurement (in arXiv:1505.05245 and arXiv:2007.11150), r²SCAN put the d states of Zn and Cd 1.6 to 3.2 eV too high.", "Energies are from the valence-band top, and states are counted down to −17 eV. A shell may have gaps between its marks, so its centre is a mean and needn't be a level. Weight in a distant band can pull a mark far out, and the centre too.", "The shares of the highest filled and the lowest empty state are means over any states that are degenerate with them. Those within 0.3 eV can differ, since a flatter band nearby can outweigh that state.", "These states are calculated without spin–orbit coupling, which would split Se 4p.", "The remaining notes are on the crystal's structure and ground state.", "The gap in r²SCAN+rVV10 is typically 20 to 30% too narrow, by our tests."], "caution": "Some of these results are doubtful; see the notes after them.", "structure": {"cell": {"a": 12.675, "b": 7.289, "c": 6.843}, "sites": [["Mg", "4a", 0, 0.153, 0], ["Cd", "8b", 0.1609, 0.3265, 0.482], ["Se", "8b", 0.1607, 0.3272, 0.8691], ["S", "4a", 0, 0.1538, 0.3573]], "relaxed_in": "r²SCAN+rVV10", "starting_structure": "a calculated one from the Alexandria database"}, "values": {"filled_shells": {"Cd 4d": {"electrons_per_atom": 10.0, "centre_eV": -7.52, "lower_mark_eV": -7.7, "upper_mark_eV": -7.2}, "Se 4p": {"electrons_per_atom": 5.3, "centre_eV": -1.65, "lower_mark_eV": -3.9, "upper_mark_eV": -0.5}, "S 3p": {"electrons_per_atom": 5.3, "centre_eV": -2.1, "lower_mark_eV": -3.8, "upper_mark_eV": -0.8}}, "shares_within_0.3_eV_of_the_valence_band_top_percent": {"Se 4p": 75, "S 3p": 18, "Cd 4d": 4, "the rest": 2}, "shares_within_0.3_eV_of_the_conduction_band_bottom_percent": {"Se 4p": 6, "S 3p": 3, "the rest": 90}, "shares_of_the_highest_filled_state_percent": {"Se 4p": 68, "S 3p": 26, "Cd 4d": 5, "the rest": 1}, "shares_of_the_lowest_empty_state_percent": {"Se 4p": 2, "S 3p": 1, "the rest": 97}}, "ground_state": {"method": "r²SCAN+rVV10", "program": "our DFT code", "energy_above_hull_meV_per_atom": 42, "magnetic_order": "none"}, "notes_on_the_results": {"notes": ["The rest of the states lies in shells that aren't named, such as most elements' outer s, or in no orbital, as between the atoms. At the conduction-band bottom it is so large that the named shells are a poor description. Most metals' empty p shells aren't projected on, so their neighbours' counts and shares take in part of that weight."]}, "run_times": {"this_property": ["Our DFT code, r²SCAN+rVV10 single point with density of states (12 atoms, 4×4×4 k-mesh, 648-point k-mesh for the density of states): 36 s on 16 vCPUs (AMD EPYC)."]}}